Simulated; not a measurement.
{"material": "amorphous Al₀.₇Ba₀.₃O₁.₃₅ on 4H-SiC", "family": "amorphous insulators on GaN and silicon carbide", "design": {"channel": "4H-SiC", "host": "Al", "guest": "Ba", "share": 0.3, "nitrogen": 0}, "what": "one cell of amorphous Al₀.₇Ba₀.₃O₁.₃₅", "formula": "Al34Ba14O65", "method": "Quenched from the melt with the learned potential PET-MAD, which also gave the vibrations, and relaxed with its cell in r²SCAN (our DFT code). The gap with vibrations is from one snapshot, so its difference from the gap at rest is noisy. A gap is at Γ. It passes over one filled level for every 20 anions, and up to as many empty ones that are spread over fewer than ten atoms. Our DFT code is version 0.2.0, and VASP is version 6.6.1, in our patched build r10. PET-MAD gives forces in two ways, as the gradient of its energy and by a quicker direct prediction, which needn't agree with it. This cell was quenched with the gradient, and the glasses in the method's own check against measurements with the direct forces. The optical permittivity is from r²SCAN in VASP.", "check_against_measurements": {"summary": "Barriers for holes were compared with 18 photoemission values from three groups, mostly of simple oxides on GaN. A change of insulator within one group's values was 0.63 eV off, against 1.03 eV for predicting no change, but among the metal oxides alone it was hardly better than predicting no change. Barriers for electrons failed the same check (1.6 eV off, no better than no change), and oxynitrides, the interface's own dipole and the other properties are unchecked.", "properties": {"barrier for holes": {"bar": "missed, with an error in a change of 0.63 eV, where 0.5 was allowed and predicting no change gives 1.03", "least_change_taken_as_resolved": "0.65 eV"}}, "failed": {"barrier for electrons": "an error in a change of 1.63 eV, against a bar of 0.50 and 1.60 for predicting no change"}}, "known_limit": "Against 12 measured cases on GaN and SiC, ten of this method's conduction edges were within about 0.8 eV, as often high as low. MgO's was about 3 eV too low, and that of an oxide of Al and Ti 1.5 eV too high. So a change in the barrier for electrons between insulators was no better than predicting none.", "caveats": ["By our own rule, a cell is partly crystallised if its cations' strongest Bragg peak is over half a perfect crystal's. Glassy ones have 0.15 to 0.4 of it, and some lie between.", "The hybrid's gaps of these glasses can miss those of real films by about 2 eV either way. Silica's is 9.9 eV against a measured 8.9 (Afanas'ev and Stesmans, 2000), and MgO's barriers on GaN are 2.3 eV for holes and 0.1 for electrons, against a measured 1.2 and 2.8 (Supardan and colleagues, 2019)."], "quench_ps": 13.8, "partly_crystallised": false, "density_g_cm3": 3.825, "optical_permittivity_zz": 2.821, "gap_ev": {"r2scan": 4.017, "hse06": 5.017, "dielectric_dependent_pbe0": 6.725, "dielectric_dependent_pbe0_with_vibrations": 6.504}, "cations": {"Al": {"anions_around": 4.059, "median_bond_angstrom": 1.762}, "Ba": {"anions_around": 5.929, "median_bond_angstrom": 2.749}}, "largest_force_left_ev_angstrom": 0.026, "structure_from_learned_potential": {"lattice_angstrom": [[11.902, 0.0, 0.0], [0.0, 11.902, 0.0], [0.0, 0.0, 11.902]], "sites_fractional": [["O", 0.2347, 0.8267, 0.4369], ["O", 0.9906, 0.075, 0.1722], ["Ba", 0.8947, 0.4949, 0.333], ["Al", 0.1606, 0.5237, 0.9082], ["Al", 0.1786, 0.8255, 0.7378], ["O", 0.8895, 0.3455, 0.5064], ["O", 0.9887, 0.2655, 0.8671], ["Al", 0.277, 0.0112, 0.8915], ["Al", 0.4616, 0.2563, 0.2454], ["O", 0.4686, 0.9774, 0.2381], ["Al", 0.1384, 0.5563, 0.1847], ["O", 0.4733, 0.6676, 0.8396], ["O", 0.1115, 0.1842, 0.6214], ["Al", 0.0323, 0.2234, 0.172], ["Al", 0.6954, 0.7798, 0.4497], ["Al", 0.5214, 0.2359, 0.5088], ["Ba", 0.3148, 0.0656, 0.3938], ["O", 0.2062, 0.8811, 0.8709], ["Al", 0.7444, 0.3479, 0.4839], ["O", 0.4407, 0.1275, 0.5671], ["O", 0.2521, 0.2945, 0.461], ["O", 0.0675, 0.7303, 0.7192], ["Al", 0.2906, 0.4093, 0.7661], ["Al", 0.6689, 0.89, 0.0467], ["O", 0.3774, 0.0365, 0.7862], ["O", 0.5557, 0.1945, 0.7516], ["O", 0.4991, 0.3751, 0.5409], ["Al", 0.8978, 0.8188, 0.3809], ["O", 0.0901, 0.0037, 0.4022], ["O", 0.737, 0.3258, 0.3389], ["O", 0.9609, 0.0535, 0.7558], ["O", 0.5674, 0.8106, 0.3894], ["Ba", 0.8578, 0.8755, 0.6758], ["O", 0.4396, 0.4358, 0.792], ["O", 0.4051, 0.5718, 0.6131], ["Ba", 0.6573, 0.0425, 0.3543], ["Al", 0.0625, 0.97, 0.2579], ["O", 0.7126, 0.4908, 0.5083], ["O", 0.4835, 0.1855, 0.1177], ["O", 0.0241, 0.5441, 0.8639], ["O", 0.186, 0.4208, 0.6523], ["O", 0.1359, 0.9417, 0.641], ["Al", 0.211, 0.3136, 0.3229], ["Ba", 0.5392, 0.8842, 0.7538], ["O", 0.7977, 0.6844, 0.0818], ["O", 0.6438, 0.5684, 0.2181], ["O", 0.3414, 0.9986, 0.0213], ["Ba", 0.6331, 0.2034, 0.9552], ["Ba", 0.351, 0.754, 0.0154], ["Al", 0.1221, 0.2436, 0.9188], ["Ba", 0.8766, 0.4529, 0.0073], ["O", 0.3782, 0.7572, 0.2418], ["Ba", 0.9633, 0.3864, 0.6949], ["O", 0.8426, 0.1213, 0.9731], ["O", 0.6641, 0.8114, 0.9229], ["O", 0.9568, 0.8694, 0.2618], ["O", 0.7867, 0.7152, 0.3367], ["Al", 0.5901, 0.4612, 0.1294], ["Al", 0.7276, 0.5794, 0.6285], ["O", 0.1996, 0.5694, 0.0435], ["Al", 0.7543, 0.6972, 0.9384], ["O", 0.804, 0.9229, 0.0919], ["O", 0.7575, 0.1342, 0.1923], ["Al", 0.4571, 0.0405, 0.101], ["O", 0.7911, 0.8953, 0.4519], ["O", 0.6196, 0.5213, 0.715], ["O", 0.1994, 0.3734, 0.8857], ["O", 0.7891, 0.2193, 0.7598], ["O", 0.8666, 0.5866, 0.6842], ["Ba", 0.1947, 0.6187, 0.5337], ["O", 0.9111, 0.3082, 0.1733], ["Al", 0.5002, 0.8347, 0.261], ["Al", 0.1007, 0.0736, 0.7187], ["Al", 0.961, 0.6501, 0.7809], ["Al", 0.24, 0.7912, 0.2906], ["O", 0.1709, 0.1153, 0.8516], ["O", 0.692, 0.716, 0.5796], ["Al", 0.8513, 0.0589, 0.1048], ["Al", 0.5566, 0.5413, 0.8685], ["O", 0.515, 0.2001, 0.3676], ["Al", 0.1143, 0.8898, 0.4946], ["O", 0.6923, 0.0108, 0.6678], ["Al", 0.3681, 0.6423, 0.7399], ["O", 0.6988, 0.5664, 0.9114], ["O", 0.2618, 0.5633, 0.8099], ["O", 0.491, 0.3993, 0.2237], ["Al", 0.7134, 0.6949, 0.1993], ["Ba", 0.5126, 0.5403, 0.3925], ["O", 0.5745, 0.9976, 0.0225], ["Al", 0.4976, 0.4617, 0.6572], ["O", 0.1606, 0.6714, 0.2715], ["O", 0.6728, 0.2255, 0.5435], ["Ba", 0.326, 0.3715, 0.0709], ["O", 0.995, 0.5547, 0.1569], ["O", 0.316, 0.2391, 0.2522], ["Ba", 0.992, 0.7719, 0.072], ["O", 0.2003, 0.4438, 0.2563], ["Al", 0.7696, 0.2796, 0.205], ["O", 0.999, 0.7968, 0.4866], ["O", 0.6129, 0.8037, 0.1642], ["O", 0.0854, 0.2386, 0.3077], ["Al", 0.42, 0.1552, 0.7114], ["Al", 0.6814, 0.1554, 0.6818], ["Al", 0.2178, 0.2855, 0.5992], ["O", 0.1262, 0.2488, 0.0632], ["O", 0.3196, 0.2664, 0.7089], ["O", 0.5127, 0.4889, 0.0063], ["Ba", 0.9553, 0.1571, 0.46], ["O", 0.6964, 0.3602, 0.1046], ["O", 0.1845, 0.9045, 0.2116], ["O", 0.8808, 0.7341, 0.8697], ["O", 0.3017, 0.7625, 0.6896], ["Al", 0.8934, 0.1546, 0.8411]]}, "structure_after_r2scan": {"lattice_angstrom": [[12.05, 0.016, -0.123], [0.016, 11.931, 0.044], [-0.123, 0.044, 11.717]], "sites_fractional": [["O", 0.2368, 0.8309, 0.4402], ["O", 0.9919, 0.0744, 0.1727], ["Ba", 0.8822, 0.4966, 0.3313], ["Al", 0.1601, 0.5234, 0.9063], ["Al", 0.1725, 0.8258, 0.743], ["O", 0.8842, 0.3458, 0.5106], ["O", 0.9857, 0.2653, 0.8683], ["Al", 0.2736, 0.0105, 0.8931], ["Al", 0.4646, 0.2569, 0.2418], ["O", 0.4783, 0.9817, 0.2373], ["Al", 0.1436, 0.5552, 0.1884], ["O", 0.4696, 0.668, 0.8421], ["O", 0.1065, 0.1863, 0.6209], ["Al", 0.0336, 0.2225, 0.1708], ["Al", 0.7032, 0.7796, 0.4509], ["Al", 0.5122, 0.2418, 0.509], ["Ba", 0.3169, 0.0643, 0.3873], ["O", 0.2012, 0.881, 0.8783], ["Al", 0.7399, 0.3477, 0.488], ["O", 0.4375, 0.1289, 0.5661], ["O", 0.2599, 0.279, 0.4586], ["O", 0.0626, 0.7314, 0.7241], ["Al", 0.2879, 0.4074, 0.7618], ["Al", 0.6702, 0.8917, 0.0425], ["O", 0.3681, 0.0309, 0.7827], ["O", 0.551, 0.181, 0.7569], ["O", 0.4886, 0.3811, 0.537], ["Al", 0.9028, 0.8175, 0.3808], ["O", 0.0892, 0.0041, 0.4024], ["O", 0.7377, 0.3174, 0.3426], ["O", 0.9587, 0.0556, 0.7587], ["O", 0.5764, 0.8146, 0.3898], ["Ba", 0.8545, 0.879, 0.6821], ["O", 0.4336, 0.4357, 0.7877], ["O", 0.4016, 0.5804, 0.6101], ["Ba", 0.6577, 0.0474, 0.377], ["Al", 0.064, 0.9674, 0.2569], ["O", 0.7067, 0.4905, 0.5071], ["O", 0.4872, 0.1883, 0.1122], ["O", 0.0234, 0.5428, 0.865], ["O", 0.1888, 0.4178, 0.641], ["O", 0.131, 0.943, 0.645], ["Al", 0.2184, 0.3107, 0.3194], ["Ba", 0.5353, 0.8874, 0.7516], ["O", 0.8004, 0.682, 0.0832], ["O", 0.6467, 0.569, 0.2194], ["O", 0.3456, 0.9984, 0.022], ["Ba", 0.6362, 0.2086, 0.9548], ["Ba", 0.3461, 0.7572, 0.0174], ["Al", 0.1201, 0.2442, 0.9182], ["Ba", 0.8793, 0.4518, 0.0087], ["O", 0.3838, 0.7646, 0.2462], ["Ba", 0.9736, 0.3863, 0.6928], ["O", 0.8418, 0.1237, 0.9775], ["O", 0.6675, 0.8125, 0.9172], ["O", 0.9601, 0.8668, 0.2594], ["O", 0.7899, 0.7156, 0.3368], ["Al", 0.5953, 0.4596, 0.1309], ["Al", 0.7251, 0.5772, 0.6296], ["O", 0.2003, 0.5698, 0.0435], ["Al", 0.7549, 0.6972, 0.9377], ["O", 0.8051, 0.921, 0.0872], ["O", 0.7625, 0.1273, 0.2028], ["Al", 0.4639, 0.043, 0.0973], ["O", 0.7999, 0.8931, 0.4541], ["O", 0.6135, 0.5236, 0.714], ["O", 0.1949, 0.373, 0.881], ["O", 0.7813, 0.2147, 0.7634], ["O", 0.8647, 0.5804, 0.6842], ["Ba", 0.19, 0.6233, 0.5301], ["O", 0.9117, 0.3039, 0.1792], ["Al", 0.5074, 0.8395, 0.2598], ["Al", 0.0957, 0.0751, 0.7193], ["Al", 0.958, 0.6478, 0.7803], ["Al", 0.2455, 0.7936, 0.2931], ["O", 0.168, 0.1154, 0.8539], ["O", 0.6969, 0.7162, 0.5829], ["Al", 0.8512, 0.0556, 0.1089], ["Al", 0.5581, 0.5445, 0.8682], ["O", 0.513, 0.2004, 0.3677], ["Al", 0.1159, 0.8913, 0.4964], ["O", 0.6869, 0.0107, 0.6549], ["Al", 0.3634, 0.6439, 0.7409], ["O", 0.6996, 0.5674, 0.9102], ["O", 0.2582, 0.561, 0.8056], ["O", 0.4953, 0.3997, 0.2231], ["Al", 0.7143, 0.6957, 0.198], ["Ba", 0.5037, 0.5488, 0.3875], ["O", 0.5771, 0.9997, 0.0162], ["Al", 0.4908, 0.4674, 0.6541], ["O", 0.1746, 0.6693, 0.2754], ["O", 0.6618, 0.2322, 0.5487], ["Ba", 0.3314, 0.3758, 0.0647], ["O", 0.0009, 0.5538, 0.1634], ["O", 0.3205, 0.2408, 0.2437], ["Ba", 0.9936, 0.7691, 0.0696], ["O", 0.2101, 0.444, 0.2593], ["Al", 0.7722, 0.2733, 0.2085], ["O", 0.0067, 0.7926, 0.4855], ["O", 0.6139, 0.803, 0.1595], ["O", 0.0934, 0.2379, 0.3058], ["Al", 0.4151, 0.1505, 0.7122], ["Al", 0.6745, 0.1531, 0.6823], ["Al", 0.2179, 0.2794, 0.5959], ["O", 0.1257, 0.2524, 0.0639], ["O", 0.316, 0.2614, 0.7118], ["O", 0.5185, 0.4852, 0.0042], ["Ba", 0.9544, 0.1633, 0.4446], ["O", 0.7016, 0.3602, 0.1085], ["O", 0.1843, 0.9027, 0.2104], ["O", 0.8792, 0.7313, 0.869], ["O", 0.2933, 0.7639, 0.6946], ["Al", 0.8905, 0.1555, 0.8434]]}, "run_times": ["r²SCAN and HSE06 on the channel's crystal in our DFT code (8 atoms): 8 s on 16 vCPUs (Intel Xeon).", "melt and quench of the insulator on the channel with PET-MAD, 10 runs (281 atoms): 620 to 1,746 s each on 16 vCPUs (AMD EPYC, Intel Xeon).", "r²SCAN relaxation of the stack in our DFT code, 10 runs (377 atoms): 196 to 502 s each on 16 vCPUs (Intel Xeon).", "melt, quench and vibrations of the glass with PET-MAD, on its energy's gradient, 6 runs (113 atoms): 2,256 to 2,807 s each on 4 vCPUs (Intel Xeon).", "r²SCAN relaxation of the glass in our DFT code, 6 runs (113 atoms): 112 to 274 s each on 16 vCPUs (AMD EPYC, Intel Xeon).", "levels of the glass in our DFT code, once with HSE06 and twice with dielectric-dependent PBE0, 6 runs (113 atoms): 179 to 450 s each on 16 vCPUs (AMD EPYC, Intel Xeon)."]}